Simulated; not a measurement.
{"formula": "Au2Bi", "space_group": "Fd-3m", "property": "electron–phonon coupling and superconductivity", "method": {"name": "Harmonic phonons and their coupling to the electrons by linear response in PBEsol, with spin–orbit coupling, and then the isotropic Eliashberg equations, with an assumed μ* of 0.13, the conventional value (arXiv:cond-mat/9604124), which we take at the phonons' root mean square energy", "program": "dft", "known_error": "In our tests on 11 heavy superconductors it gave 0.4 to 3.4 times the measured transition temperatures, and typically 0.8 times."}, "notes": ["The mesh of phonons stands for a supercell 11 Å wide. The electrons' smearing of 0.4 eV, with which the phonons were calculated, can hide a weak charge-density wave. For the sums over the Fermi surface, the phonons and their coupling were interpolated onto a much denser mesh.", "Our own script gets the gap at 0 K, which is Δ and not 2Δ, from the isotropic transition by Mitrović's fit, the coherence length from that gap, and the penetration depth from λ and the plasma energy, as means over directions for a crystal without defects.", "It's in PBEsol since we don't run r²SCAN's linear response with spin–orbit coupling."], "caution": "Some of these results are doubtful; see the notes after them.", "values": {"electron_phonon_coupling_lambda": 0.56, "lambda_by_the_element_that_moves": {"Au": 0.28, "Bi": 0.28}, "three_lowest_branches_share_of_lambda_percent": 35, "most_strongly_coupled_share_of_the_zone_that_gives_half_of_lambda_percent": 45, "superconducting_temperature_K": 0.67, "superconducting_temperature_at_other_mu_star_K": {"0.10": 1.0, "0.16": 0.4}, "superconducting_temperature_anisotropic_K": 0.7, "superconducting_temperature_by_mcmillans_formula_K": 0.75, "superconducting_temperature_by_allen_and_dynes_formula_K": 0.77, "superconducting_gap_meV": 0.1, "london_penetration_depth_nm": 64, "coherence_length_nm": 930, "sommerfeld_coefficient_with_phonon_enhancement_mJ_per_K2_per_mol_of_formula_units": 2.6, "states_of_both_spins_at_fermi_level_per_eV_per_atom": 0.23, "plasma_energy_eV": 3.9, "root_mean_square_fermi_speed_1e6_m_per_s": 0.71, "coupling_weighted_logarithmic_mean_phonon_energy_meV": 5.3, "coupling_weighted_root_mean_square_phonon_energy_meV": 6.4, "lambda_times_mean_square_phonon_energy_meV2": 23, "phonon_energy_below_which_half_of_lambda_lies_meV": 5.3, "highest_phonon_energy_meV": 23}, "measured": ["The measured superconducting critical temperature is about 1.7 K, by resistivity and heat capacity, on a single crystal (Chen et al., arXiv:1512.02200, 2015).", "The measured Sommerfeld coefficient is 2.3 mJ/K² per mole of formula units, by low-temperature heat capacity, on a single crystal (Chen et al., arXiv:1512.02200, 2015).", "A measured coefficient includes the enhancement of the electrons' mass by phonons and by spin fluctuations.", "Measured: Sommerfeld coefficient 0.767 mJ/(K² mol of atoms) (by low-temperature heat capacity, on a single crystal).", "Measured: superconducting temperature 1.8 K."], "structure": {"origin_choice": 2, "cell": {"a": 8.026}, "sites": [["Au", "16c", 0, 0, 0], ["Bi", "8b", 0.375, 0.375, 0.375]], "relaxed_in": "r²SCAN", "starting_structure": "a measured one from the Crystallography Open Database"}, "ground_state": {"method": "r²SCAN", "program": "dft", "energy_above_hull_meV_per_atom": 27, "magnetic_order": "none"}, "notes_on_the_results": {"notes": ["The values aren't for the structure given, but for the one to which it relaxes again in PBEsol without spin–orbit coupling, where its volume is 3.0% smaller.", "The anisotropic transition temperature is from equations that let the gap vary over the Fermi surface, and follow the density of states away from the Fermi level. At a quarter of that temperature, the middle 90% of the states at the Fermi level have gaps of 0.090 to 0.129 meV, a spread of 37% of their mean. With a transition under 1 K, that spread is unsure, and isn't among the values.", "With an eighth of the points on the mesh for the Fermi surface, λ comes out 2% lower, and the transition within 0.1 K. The full mesh's density of states is within 3% of the converged one. The phonons' own mesh wasn't refined."]}, "run_times": {"this_property": ["PBEsol single point (6 atoms, 4×4×4 k-mesh): 5 s on 4 vCPUs (AMD EPYC).", "PBEsol relaxation, 2 runs (6 atoms): 9 s (7×7×7 k-mesh, 5 steps) and 13 s (9×9×9 k-mesh, 4 steps) on 4 vCPUs (AMD EPYC).", "PBEsol+SOC DFPT electron–phonon coupling with its ground state, Boltzmann resistivity and Eliashberg equations (6 atoms, 6×6×6 k-mesh, 2×2×2 q-mesh, 16×16×16 fine k- and q-mesh): 11 min on 60 vCPUs (Intel Xeon).", "Together these used 11 vCPU-hours."]}}